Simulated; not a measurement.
{"formula": "Rb2WCl6", "space_group": "C2/m", "property": "lattice thermal conductivity", "of": {"temperature_K": 300}, "method": {"name": "the phonons' Boltzmann equation with three-phonon, four-phonon and isotope scattering but none by spins, and wave-like tunnelling between branches, on forces from r²SCAN+U+rVV10", "program": "The DFT code, phono3py 4.13 and FourPhonon 1.3, with our own scripts for the force constants", "known_error": "Our test against measurement left out runs that failed such a check."}, "notes": ["The forces are those of the antiferromagnetic state that was calculated, at 0 K. Heat that the spins carry is left out, and so is their scattering of phonons. That scattering would lower the lattice's part, above all where the spins are disordered. In our test at 300 K, MnF₂, MnO and MnTe, and NiO and Fe₂O₃ with a U, came out at 0.7 to 1.4 times their measured conductivities, but Cr₂O₃ at 3.4 times.", "An element's sites are numbered in the order in which the structure lists them.", "Wavevectors q are in the reciprocal axes of the conventional cell.", "The values leave out spin–orbit coupling.", "The remaining notes are on the crystal's structure and ground state.", "The magnetic orders were compared without spin–orbit coupling, which is strong on W, and can change which is lowest.", "r²SCAN+U+rVV10 can choose the wrong magnetic order, or give one to a crystal that really has none.", "With a U, an order of the d orbitals can distort a crystal far more than it really does."], "caution": "Some of these results are doubtful; see the notes after them.", "values": {"conductivity_W_per_m_K": null}, "structure": {"cell": {"a": 12.179, "b": 6.978, "c": 6.996, "beta": 124.64}, "sites": [["Rb", "4i", 0.2501, 0, 0.7505], ["W", "2a", 0, 0, 0], ["Cl", "4i", 0.2401, 0, 0.2405], ["Cl", "8j", 0.0001, 0.242, 0.2423]], "relaxed_in": "r²SCAN+U+rVV10 (U = 3 eV on W)", "starting_structure": "a measured one from the Crystallography Open Database"}, "ground_state": {"method": "r²SCAN+U+rVV10", "program": "dft", "energy_above_hull_meV_per_atom": 0, "magnetic_order": "antiferromagnetic"}, "notes_on_the_results": {"notes": ["Those differ slightly, which adds to the error of any difference between the runs, and can by itself fail a check.", "The conductivity isn't settled, since the fitted force constants miss the harmonic forces by 6.0%, where the limit is 5%. That is a failure of the fit, which in a magnet or a metal can come of the electrons changing their state as the atoms move.", "The solution itself came to 0.61 W/(m K), as a mean over directions. That and the figures below may be far off, and count as no values. The force constants were fitted to the forces in 78 randomly displaced supercells, with Born charges found by perturbation theory with PBEsol+U, on the crystal as relaxed in that, with a U of 6.2 eV on W.", "By direction, the solution came to 0.64 W/(m K) along a, 0.62 along b and 0.62 along c, and its principal values are 0.56, 0.62 and 0.65. The lowest lies 19° from the normal to a and b.", "The heat capacity is 1.45 MJ/(m³ K). In displacements as large as classical thermal motion's, the cubic forces are 23% of the harmonic ones. The strongest bonds set that figure, which says little of a loosely held atom. Over all the modes, most of which carry little heat, the phonons' widths are on average 6.4% of their frequencies. Four-phonon collisions make 16% of the scattering of those that carry the heat.", "Half of the heat is carried by phonons below 32 cm⁻¹, and nine tenths below 120, in a spectrum that reaches 344 and whose widest gap runs from 174 to 233. Half is carried by free paths of over 6.3 nm, in modes that hold 1.8% of the heat capacity. Half is carried by phonons that are faster than 1.6 km/s, and half by those that live longer than 3.7 ps. These medians follow whichever modes still carry the heat, so more scattering can raise them.", "By frequency, in steps of 50 cm⁻¹ from zero, the shares of the heat are 77, 12, 1, 2, 1 and 3%, with 3% above 300. By branch, counted from the lowest at each wavevector, the first 6 carry 25, 24, 29, 2, 2 and 2%, and the other 21 together 17%.", "These are the 8 modes with the largest shares of the heat on this mesh of 1,210 wavevectors, each with its number of equivalent wavevectors, its frequency, speed and lifetime, and their joint share: branch 3 at q = (1/5, 0, −1/11), ×2, 17 cm⁻¹, 3.0 km/s, 14 ps, 1.5%; branch 3 at q = (1/5, 1/11, −1/11), ×4, 20 cm⁻¹, 2.8 km/s, 10 ps, 1.5%; branch 3 at q = (1/5, 0, 0), ×2, 17 cm⁻¹, 2.5 km/s, 20 ps, 1.4%; branch 3 at q = (0, 1/11, 0), ×2, 13 cm⁻¹, 2.9 km/s, 18 ps, 1.4%; branch 3 at q = (0, 0, 1/11), ×2, 15 cm⁻¹, 2.9 km/s, 13 ps, 1.3%; branch 3 at q = (0, 1/11, 1/11), ×4, 18 cm⁻¹, 2.7 km/s, 8.8 ps, 1.2%; branch 3 at q = (1/5, 1/11, −2/11), ×4, 26 cm⁻¹, 2.7 km/s, 9.0 ps, 1.1%; branch 3 at q = (1/5, 1/11, 0), ×4, 23 cm⁻¹, 2.9 km/s, 6.4 ps, 1.0%. The modes nearest Γ also stand for the longer waves that the mesh misses, so their shares, and those of the lowest frequencies, depend on the mesh. The four-phonon rates are sampled at random, so the lifetime and share of a mode that is scattered mostly that way can be far off.", "It would be 19% higher without four-phonon scattering, 1% higher with one isotope of each element, and 2% lower by relaxation times, which treat every collision as resisting the flow. Tunnelling between modes gives 22% of it, or 0.14 W/(m K), which is left out of the shares of the heat above. Our own correction for the longest sound waves, which phono3py's mesh samples poorly, gives 6% of the conductivity. In grains of 100 nm, whose walls scatter every phonon, it is 0.57 W/(m K), or 93% as much. That includes 0.14 W/(m K) of tunnelling, which was calculated again with the walls' scattering added to the modes' widths. Of the heat in those grains, tunnelling aside, half is carried below 34 cm⁻¹ and nine tenths below 160, and the lowest three branches carry 76%. Tunnelling isn't calculated again for the mean values without four-phonon scattering and with one isotope of each element, but is held at 0.14 W/(m K).", "By the fitted force constants, the lowest optical mode at Γ is 45 cm⁻¹, with 97% of its kinetic energy on Cl (94% on Cl2); and the lowest mode of the waves that double the cell, at q = (0, 0, 1/2), is 26 cm⁻¹, moving the atoms mostly along b, with 40% of its kinetic energy on W, 37% on Cl (26% on Cl2 and 11% on Cl1) and 24% on Rb. Under 40 cm⁻¹ the fit can be off by tens of cm⁻¹, and can hide a weak instability. A mode can be low because its atoms are heavy, so these shares needn't show which atom is held most loosely.", "At 300 K its phonons are strongly damped. Heat then also shifts their frequencies, which is left out, and can change the value by a third or more.", "A separate calculation of its harmonic spectrum, by frozen waves, found no imaginary mode at its own wavevectors.", "The remaining notes are on the crystal's structure and ground state.", "The crystal's structure is within 0.1 Å of space group Fm-3m.", "The crystal's relaxation began in space group Fm-3m with 9 atoms in the primitive cell, and didn't keep that symmetry.", "The spins lie 7.0 Å or more apart and hardly couple, so they would be paramagnetic at all but the lowest temperatures.", "The gap in r²SCAN+U+rVV10 may be too narrow, but a U on Mo or W can also open a gap in a crystal that is really a metal."]}, "run_times": {"this_property": ["Drawing of randomly displaced supercells: 2 s on 4 vCPUs (Intel Xeon).", "r²SCAN+U+rVV10 single point, 77 runs (spin-polarised): from 62 s (54 atoms, 6 k-points) to 9.6 min (90 atoms, 6 k-points) on 16 vCPUs (AMD EPYC), summing to 4.9 h.", "r²SCAN+U+rVV10 single point, with its SCF unconverged, 4 runs (spin-polarised): from 14 min (54 atoms, 2×2×2 k-mesh) to 1.9 h (90 atoms, 12 k-points) on 16 vCPUs (AMD EPYC), summing to 2.7 h.", "r²SCAN+U+rVV10 single point, 2 runs (spin-polarised): 35 min (54 atoms, 2×2×2 k-mesh) and 83 min (90 atoms, 12 k-points) on 32 vCPUs (Intel Xeon).", "r²SCAN+U+rVV10 single point, 3 runs (spin-polarised): from 31 min (54 atoms, 6 k-points) to 67 min (72 atoms, 4 k-points) on 16 vCPUs (AMD EPYC), summing to 2.7 h.", "PBEsol+U single point, 4 runs (18 atoms, spin-polarised): from 9 s (12 k-points, light settings) to 19 s (24 k-points) on 4 vCPUs (AMD EPYC), summing to 60 s.", "PBEsol+U search for the lowest filling of the orbitals, 2 runs (18 atoms, 8 k-points, spin-polarised, light settings): 25 s to 2.5 min each on 4 vCPUs (AMD EPYC).", "PBEsol+U relaxation, 2 runs (18 atoms, spin-polarised): 28 s (72 k-points, 2 steps) and 29 s (24 k-points, 13 steps) on 16 vCPUs (AMD EPYC).", "PBEsol+U single point with band energies, 2 runs (18 atoms, 72 k-points, spin-polarised): 18 s (bands at 41 k-points) and 23 s (bands at 63 k-points) on 16 vCPUs (AMD EPYC).", "PBEsol+U DFPT permittivity and Born charges with their ground state (18 atoms, 36 k-points, further k-points of its own for the field's response, spin-polarised): 1.8 min on 16 vCPUs (AMD EPYC).", "phono3py and FourPhonon, phonon Boltzmann transport with three-phonon scattering and randomly sampled four-phonon processes, after a fit of force constants to given forces (9 atoms, 1,210 three-phonon q-points): 5.5 min on 16 vCPUs (AMD EPYC).", "Together these used 230 vCPU-hours."]}}